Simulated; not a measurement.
{"series": "on bare Ti(0001): HY dissociates at a bond to H", "what_changes": "the molecule HY", "about": "These values are gathered from the members' own records, and the series may have further members that aren't given here. A pair of members is compared in the methods that have both. The methods disagree on it if two put it in opposite orders, each by more than any stated margin, and it's otherwise too close to tell if one is within that margin. Signs are counted likewise. A percentage is null where the mean size is within the margin. Agreement between methods doesn't show that they're right.", "quantities": [{"quantity": "the barrier from the lowest earlier minimum on the surface to the saddle, in eV", "methods_and_checks": ["Plane-wave PAW DFT on slabs in the DFT code, with no zero-point terms. A learned potential proposed the structures, r²SCAN+rVV10 converged them, and any other method is a single point on those. This sort of step missed our check against measurements. Against 10 barriers from the gas to the dissociation of H₂, CH₄ and NH₃ on elemental metals, derived from experiments, r²SCAN+rVV10 was off by 0.34 eV on average (55% of their mean size), and too low in 9. Of 24 differences over 0.3 eV between those cases, r²SCAN+rVV10 had the right sign in 24, and was off by 0.26 eV (35%) on average. Most of the references are for a rigid face, where ours relaxes. That of H₂ on Ru is on the way in from the gas, where ours is a later saddle. No precursor was checked. The methods' agreement is therefore also counted without them."], "members": [{"member": "H₂", "note": "A path with no barrier was found."}, {"member": "H₂O", "note": "Its own record lists a doubt. The program warned of one of its states in rev-vdW-DF2.", "r²SCAN+rVV10": 0.17, "rev-vdW-DF2": 0.09, "RPBE": 0.27}, {"member": "NH₃", "note": "Its own record lists a doubt. The program warned of one of its states in rev-vdW-DF2.", "r²SCAN+rVV10": 0.47, "rev-vdW-DF2": 0.44, "RPBE": 0.6}, {"member": "N₂H₄", "note": "Its own record lists a doubt. The program warned of one of its states in rev-vdW-DF2.", "r²SCAN+rVV10": 0.19, "rev-vdW-DF2": 0.15, "RPBE": 0.31}], "agreement": {"margin": 0.03, "rev-vdW-DF2 against r²SCAN+rVV10": {"on_each_member's_sign": {"agree": 3, "disagree": 0}, "on_each_pair's_order": {"agree": 2, "disagree": 0, "too_close_to_tell": 1}, "mean_difference": -0.05, "mean_absolute_difference_as_percent_of_the_mean_size": 18.1, "mean_absolute_difference_in_changes_between_members_as_percent_of_their_mean_size": 16.7}, "RPBE against r²SCAN+rVV10": {"on_each_member's_sign": {"agree": 3, "disagree": 0}, "on_each_pair's_order": {"agree": 2, "disagree": 0, "too_close_to_tell": 1}, "mean_difference": 0.117, "mean_absolute_difference_as_percent_of_the_mean_size": 42.2, "mean_absolute_difference_in_changes_between_members_as_percent_of_their_mean_size": 10.0}}}, {"quantity": "the largest rise on the whole way from the reactants to the products, any desorption included, in eV", "methods_and_checks": ["Plane-wave PAW DFT on slabs in the DFT code, with no zero-point terms. A learned potential proposed the structures, r²SCAN+rVV10 converged them, and any other method is a single point on those. This sort of step missed our check against measurements. Against 10 barriers from the gas to the dissociation of H₂, CH₄ and NH₃ on elemental metals, derived from experiments, r²SCAN+rVV10 was off by 0.34 eV on average (55% of their mean size), and too low in 9. Of 24 differences over 0.3 eV between those cases, r²SCAN+rVV10 had the right sign in 24, and was off by 0.26 eV (35%) on average. Most of the references are for a rigid face, where ours relaxes. That of H₂ on Ru is on the way in from the gas, where ours is a later saddle. No precursor was checked. The methods' agreement is therefore also counted without them."], "members": [{"member": "H₂", "note": "A path with no barrier was found. The rise from the adsorbed complex is unknown."}, {"member": "H₂O", "note": "Its own record lists a doubt. The program warned of one of its states in rev-vdW-DF2.", "r²SCAN+rVV10": 0.17, "rev-vdW-DF2": 0.09, "RPBE": 0.27}, {"member": "NH₃", "note": "Its own record lists a doubt. The program warned of one of its states in rev-vdW-DF2.", "r²SCAN+rVV10": 0.47, "rev-vdW-DF2": 0.44, "RPBE": 0.6}, {"member": "N₂H₄", "note": "Its own record lists a doubt. The program warned of one of its states in rev-vdW-DF2.", "r²SCAN+rVV10": 0.19, "rev-vdW-DF2": 0.15, "RPBE": 0.31}], "agreement": {"margin": 0.03, "rev-vdW-DF2 against r²SCAN+rVV10": {"on_each_member's_sign": {"agree": 3, "disagree": 0}, "on_each_pair's_order": {"agree": 2, "disagree": 0, "too_close_to_tell": 1}, "mean_difference": -0.05, "mean_absolute_difference_as_percent_of_the_mean_size": 18.1, "mean_absolute_difference_in_changes_between_members_as_percent_of_their_mean_size": 16.7}, "RPBE against r²SCAN+rVV10": {"on_each_member's_sign": {"agree": 3, "disagree": 0}, "on_each_pair's_order": {"agree": 2, "disagree": 0, "too_close_to_tell": 1}, "mean_difference": 0.117, "mean_absolute_difference_as_percent_of_the_mean_size": 42.2, "mean_absolute_difference_in_changes_between_members_as_percent_of_their_mean_size": 10.0}}}, {"quantity": "the saddle's energy from the gas, in eV", "methods_and_checks": ["Plane-wave PAW DFT on slabs in the DFT code, with no zero-point terms. A learned potential proposed the structures, r²SCAN+rVV10 converged them, and any other method is a single point on those. This sort of step missed our check against measurements. Against 10 barriers from the gas to the dissociation of H₂, CH₄ and NH₃ on elemental metals, derived from experiments, r²SCAN+rVV10 was off by 0.34 eV on average (55% of their mean size), and too low in 9. Of 24 differences over 0.3 eV between those cases, r²SCAN+rVV10 had the right sign in 24, and was off by 0.26 eV (35%) on average. Most of the references are for a rigid face, where ours relaxes. That of H₂ on Ru is on the way in from the gas, where ours is a later saddle. No precursor was checked. The methods' agreement is therefore also counted without them."], "members": [{"member": "H₂", "note": "A path with no barrier was found."}, {"member": "H₂O", "note": "Its own record lists a doubt. The program warned of one of its states in rev-vdW-DF2.", "r²SCAN+rVV10": -0.53, "rev-vdW-DF2": -0.73, "RPBE": -0.1}, {"member": "NH₃", "note": "Its own record lists a doubt. The program warned of one of its states in rev-vdW-DF2.", "r²SCAN+rVV10": -0.53, "rev-vdW-DF2": -0.71, "RPBE": -0.05}, {"member": "N₂H₄", "note": "Its own record lists a doubt. The program warned of one of its states in rev-vdW-DF2.", "r²SCAN+rVV10": -1.22, "rev-vdW-DF2": -1.49, "RPBE": -0.48}], "agreement": {"margin": 0.03, "rev-vdW-DF2 against r²SCAN+rVV10": {"on_each_member's_sign": {"agree": 3, "disagree": 0}, "on_each_pair's_order": {"agree": 2, "disagree": 0, "too_close_to_tell": 1}, "mean_difference": -0.217, "mean_absolute_difference_as_percent_of_the_mean_size": 28.5, "mean_absolute_difference_in_changes_between_members_as_percent_of_their_mean_size": 13.0}, "RPBE against r²SCAN+rVV10": {"on_each_member's_sign": {"agree": 3, "disagree": 0}, "on_each_pair's_order": {"agree": 2, "disagree": 0, "too_close_to_tell": 1}, "mean_difference": 0.55, "mean_absolute_difference_as_percent_of_the_mean_size": 72.4, "mean_absolute_difference_in_changes_between_members_as_percent_of_their_mean_size": 44.9}}}, {"quantity": "the adsorption energy, in eV", "methods_and_checks": ["Plane-wave PAW DFT on slabs in the DFT code, with no zero-point terms. A learned potential proposed the structures, r²SCAN+rVV10 converged them, and any other method is a single point on those. This sort of step missed our check against measurements. Against 10 barriers from the gas to the dissociation of H₂, CH₄ and NH₃ on elemental metals, derived from experiments, r²SCAN+rVV10 was off by 0.34 eV on average (55% of their mean size), and too low in 9. Of 24 differences over 0.3 eV between those cases, r²SCAN+rVV10 had the right sign in 24, and was off by 0.26 eV (35%) on average. Most of the references are for a rigid face, where ours relaxes. That of H₂ on Ru is on the way in from the gas, where ours is a later saddle. No precursor was checked. The methods' agreement is therefore also counted without them."], "members": [{"member": "H₂", "note": "Its own record lists a doubt. The program warned of one of its states in rev-vdW-DF2.", "r²SCAN+rVV10": -0.17, "rev-vdW-DF2": -0.26, "RPBE": -0.03}, {"member": "H₂O", "note": "Its own record lists a doubt. The program warned of one of its states in rev-vdW-DF2.", "r²SCAN+rVV10": -0.7, "rev-vdW-DF2": -0.83, "RPBE": -0.38}, {"member": "NH₃", "note": "Its own record lists a doubt. The program warned of one of its states in rev-vdW-DF2.", "r²SCAN+rVV10": -1.0, "rev-vdW-DF2": -1.15, "RPBE": -0.65}, {"member": "N₂H₄", "note": "Its own record lists a doubt. The program warned of one of its states in rev-vdW-DF2.", "r²SCAN+rVV10": -1.41, "rev-vdW-DF2": -1.64, "RPBE": -0.79}], "agreement": {"margin": 0.03, "rev-vdW-DF2 against r²SCAN+rVV10": {"on_each_member's_sign": {"agree": 4, "disagree": 0}, "on_each_pair's_order": {"agree": 6, "disagree": 0}, "mean_difference": -0.15, "mean_absolute_difference_as_percent_of_the_mean_size": 18.3, "mean_absolute_difference_in_changes_between_members_as_percent_of_their_mean_size": 10.9}, "RPBE against r²SCAN+rVV10": {"on_each_member's_sign": {"agree": 3, "disagree": 0, "too_close_to_tell": 1}, "on_each_pair's_order": {"agree": 6, "disagree": 0}, "mean_difference": 0.357, "mean_absolute_difference_as_percent_of_the_mean_size": 43.6, "mean_absolute_difference_in_changes_between_members_as_percent_of_their_mean_size": 36.6}}}, {"quantity": "the reaction energy, in eV", "methods_and_checks": ["Plane-wave PAW DFT on slabs in the DFT code, with no zero-point terms. A learned potential proposed the structures, r²SCAN+rVV10 converged them, and any other method is a single point on those. This sort of step missed our check against measurements. Against 10 barriers from the gas to the dissociation of H₂, CH₄ and NH₃ on elemental metals, derived from experiments, r²SCAN+rVV10 was off by 0.34 eV on average (55% of their mean size), and too low in 9. Of 24 differences over 0.3 eV between those cases, r²SCAN+rVV10 had the right sign in 24, and was off by 0.26 eV (35%) on average. Most of the references are for a rigid face, where ours relaxes. That of H₂ on Ru is on the way in from the gas, where ours is a later saddle. No precursor was checked. The methods' agreement is therefore also counted without them."], "members": [{"member": "H₂", "note": "Its own record lists a doubt. The program warned of one of its states in rev-vdW-DF2.", "r²SCAN+rVV10": -2.43, "rev-vdW-DF2": -2.18, "RPBE": -1.97}, {"member": "H₂O", "note": "Its own record lists a doubt. The program warned of one of its states in rev-vdW-DF2.", "r²SCAN+rVV10": -3.95, "rev-vdW-DF2": -3.85, "RPBE": -3.12}, {"member": "NH₃", "note": "Its own record lists a doubt. The program warned of one of its states in rev-vdW-DF2.", "r²SCAN+rVV10": -2.94, "rev-vdW-DF2": -2.85, "RPBE": -2.14}, {"member": "N₂H₄", "note": "Its own record lists a doubt. The program warned of one of its states in rev-vdW-DF2.", "r²SCAN+rVV10": -3.76, "rev-vdW-DF2": -3.81, "RPBE": -2.79}], "agreement": {"margin": 0.03, "rev-vdW-DF2 against r²SCAN+rVV10": {"on_each_member's_sign": {"agree": 4, "disagree": 0}, "on_each_pair's_order": {"agree": 6, "disagree": 0}, "mean_difference": 0.0975, "mean_absolute_difference_as_percent_of_the_mean_size": 3.7, "mean_absolute_difference_in_changes_between_members_as_percent_of_their_mean_size": 16.9}, "RPBE against r²SCAN+rVV10": {"on_each_member's_sign": {"agree": 4, "disagree": 0}, "on_each_pair's_order": {"agree": 6, "disagree": 0}, "mean_difference": 0.765, "mean_absolute_difference_as_percent_of_the_mean_size": 23.4, "mean_absolute_difference_in_changes_between_members_as_percent_of_their_mean_size": 29.0}}}]}